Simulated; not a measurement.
{"formula": "TlAgV2O6", "space_group": "C2/c", "property": "Seebeck coefficient against doping and temperature", "of": {"carriers": "electrons"}, "method": {"name": "Boltzmann equation at a constant relaxation time, on r²SCAN's bands with spin–orbit coupling", "program": "The DFT code and BoltzTraP2 26.3.1", "known_error": "In our only tests with gaps over 1 eV in r²SCAN, on three oxides and TiCoSb, whose gaps reach 2.2 eV, it fell short of all 14 measured coefficients, typically by a third."}, "notes": ["BoltzTraP2 interpolated the bands from 84 k-points that symmetry leaves distinct, and misses further points near the edges by about 2 meV.", "Each mass is that of one parabolic band with as many electrons and the same conductivity or Seebeck coefficient.", "The values without an axis are for grains of all orientations side by side. In so low a symmetry the axes are the conductivity's principal ones, which are found anew at each doping and temperature.", "While one sign of carrier conducts, the coefficient depends on how the relaxation time changes with energy, and not on its length. The second set of values has scattering in proportion to the density of states, which in doped crystals missed measurements by more, nearly always falling short, and sometimes had the wrong sign.", "Doping only moves the Fermi level in the static crystal's bands, which is crude at 10²¹ per cm³. Phonon drag and polarons are left out, and whether the crystal can be so doped or so heated isn't calculated.", "The remaining notes are on the crystal's structure and ground state.", "r²SCAN puts Cu's and Ag's filled d levels too high, so such a compound's gap is typically 0.8 to 1.5 eV too narrow, and can close."], "caution": "Some of these results are doubtful; see the notes after them.", "structure": {"cell": {"a": 10.743, "b": 10.184, "c": 5.839, "beta": 103.48}, "sites": [["Tl", "4e", 0, 0.2142, 0.25], ["Ag", "4e", 0, 0.6063, 0.25], ["V", "8f", 0.2139, 0.0822, 0.7834], ["O", "8f", 0.127, 0.4234, 0.1501], ["O", "8f", 0.1553, 0.0115, 0.0198], ["O", "8f", 0.1628, 0.2339, 0.7308]], "relaxed_in": "r²SCAN", "starting_structure": "a measured one from the Crystallography Open Database"}, "values": {"net_doping_per_cm3": [1e+18, 1e+19, 1e+20, 1e+21], "seebeck_coefficient_microvolt_per_K": {"300 K": [-782, -584, -385, -184], "600 K": [-827, -629, -430, -231], "900 K": [-857, -659, -461, -262]}, "seebeck_coefficient_with_scattering_by_density_of_states_microvolt_per_K": {"300 K": [-784, -586, -389, -199], "600 K": [-839, -641, -443, -244], "900 K": [-874, -676, -477, -279]}, "seebeck_coefficient_by_axis_microvolt_per_K": {"best conducting": {"300 K": [-775, -577, -378, -174], "600 K": [-816, -618, -420, -224], "900 K": [-871, -673, -475, -281]}, "second": {"300 K": [-790, -591, -393, -196], "600 K": [-842, -644, -445, -242], "900 K": [-846, -647, -448, -244]}, "third": {"300 K": [-790, -592, -393, -192], "600 K": [-826, -628, -429, -229], "900 K": [-844, -646, -447, -246]}}, "conductivity_over_relaxation_time_1e18_per_ohm_m_s": {"300 K": [0.0026, 0.025, 0.25, 2.3], "600 K": [0.0018, 0.018, 0.18, 1.7], "900 K": [0.0015, 0.015, 0.15, 1.4]}, "conductivity_over_relaxation_time_by_axis_1e18_per_ohm_m_s": {"best conducting": {"300 K": [0.0039, 0.039, 0.39, 3.5], "600 K": [0.0025, 0.025, 0.25, 2.3], "900 K": [0.0021, 0.021, 0.21, 2.0]}, "second": {"300 K": [0.0024, 0.024, 0.24, 2.2], "600 K": [0.0019, 0.019, 0.19, 1.8], "900 K": [0.0016, 0.016, 0.16, 1.5]}, "third": {"300 K": [0.0013, 0.013, 0.13, 1.2], "600 K": [0.00098, 0.0098, 0.097, 0.93], "900 K": [0.00077, 0.0077, 0.077, 0.73]}}, "fermi_level_above_the_conduction_band_bottom_eV": {"300 K": [-0.19, -0.13, -0.07, 0.0], "600 K": [-0.42, -0.3, -0.18, -0.05], "900 K": [-0.66, -0.48, -0.3, -0.11]}, "conductivity_mass_in_electron_masses": {"300 K": [11, 11, 11, 12], "600 K": [16, 16, 16, 17], "900 K": [19, 19, 19, 20]}, "seebeck_mass_in_electron_masses": {"300 K": [9.4, 9.4, 9.3, 8.4], "600 K": [6.6, 6.6, 6.6, 6.3], "900 K": [5.6, 5.6, 5.6, 5.4]}, "highest_power_factor_over_relaxation_time_1e10_W_per_m_K2_s": {"300 K": 7.9, "600 K": 9.1, "900 K": 9.6}, "doping_at_that_power_factor_per_cm3": {"300 K": 9e+20, "600 K": 1e+21, "900 K": 1e+21}, "seebeck_coefficient_at_that_power_factor_microvolt_per_K": {"300 K": -194, "600 K": -231, "900 K": -262}, "gap_of_these_bands_eV": 2.35}, "ground_state": {"method": "r²SCAN", "program": "dft", "energy_above_hull_meV_per_atom": 0, "magnetic_order": "none"}, "notes_on_the_results": {"notes": ["The electrons are so heavy that they may hop rather than move in bands, which the calculation assumes.", "The bands have a gap of 2.35 eV, against a gap of 2.38 eV without spin–orbit coupling.", "Within 0.3 eV of their bottom, the conduction bands have minima at a point near k = (0.56, 0.02, −0.22) (2 valleys), at a point near k = (0.65, 0.02, 0.38) (2 valleys, 0.01 eV higher), at the zone-boundary point k = (1, 0, −0.5) (one valley, 0.05 eV higher), at a point near k = (0.96, 0, −0.39) (2 valleys, 0.15 eV higher) and further off at other points. Here k is in the reciprocal axes of the conventional cell. Valleys with a barrier of under 15 meV between them count as one.", "The highest power factor is sought among the dopings of 10¹⁷ to 10²¹ per cm³ that give the coefficient the carriers' own sign, and leave the Fermi level within 0.5 eV of the gap. At 600 and 900 K it is still rising at one of those limits."]}, "run_times": {"this_property": ["r²SCAN+SOC single point with band energies, 2 runs (20 atoms, 36 k-points): 25 s (bands at 46 k-points) and 44 s (bands at 74 k-points) on 16 vCPUs.", "BoltzTraP2, band interpolation and Boltzmann transport (20 atoms, 18 bands, 84 irreducible k-points): 4 s on 4 vCPUs (AMD EPYC).", "BoltzTraP2, band interpolation and search for valleys (20 atoms, 18 bands, 84 irreducible k-points): 2 s on 4 vCPUs (AMD EPYC).", "Together these used 19 vCPU-minutes."]}}